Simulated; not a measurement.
{"formula": "LaPdAgGe2", "space_group": "I-4m2", "property": "optical response and colour of a metal", "method": {"name": "r²SCAN", "program": "dft", "known_error": "In our tests on 21 metals, its reflectance near 633 nm missed the measured one by 4 percentage points in the median, but by 19 to 28 in copper, TiN and AuAl₂, and in an earlier test by 38 in VN."}, "notes": ["The spectrum is that of independent particles, without local fields or spin–orbit coupling. The free electrons' damping isn't calculated, but taken as 0.1 eV. The transitions between bands are smeared by 0.1 eV, and their lifetimes, which would smooth peaks and dips, are left out.", "A reflectance is a flat surface's at normal incidence, and the colour is that of its mirror reflection in daylight. They and ε are means over polarisations. The film is free-standing and has that mean ε, and the sunlight is AM1.5G. The sphere is far smaller than the wavelength, and a value for a range is a mean over photon energy.", "r²SCAN puts the filled d bands of Ag too high, so any transitions from them begin too low, in a true metal by some tenths of an eV. r²SCAN misplaces the f levels of La, so the transitions from or to them are unreliable.", "The lowest plasmon is taken as the first energy at which ε₁ rises through zero with an ε₂ under 2, or under 5 if that zero is sharp. The strongest peak of energy loss can lie far higher. Over 8 eV ε₁ often grazes zero, so the plasmon can be many eV wide, and another zero could have counted. Its energy hasn't been tested against measurement."], "values": {"unscreened_plasma_energy_of_free_electrons_eV": 5.19, "least_unscreened_plasma_energy_over_polarisations_eV": 4.6, "polarisation_of_plasmon_and_onset": "along c", "lowest_plasmon_eV": 13.54, "interband_onset_eV": null, "reflectance_percent": {"450 nm": 43, "550 nm": 45, "633 nm": 46, "650 nm": 47}, "permittivity_at_633_nm": {"ε1": 0.62, "ε2": 13}, "interband_ε2": {"0.5 eV": 18, "0.75 eV": 23, "1 eV": 20, "1.25 eV": 13, "1.5 eV": 12, "2 eV": 13, "3 eV": 10, "5 eV": 9.2}, "colour_CIELAB": {"L*": 73, "a*": -1, "b*": 2, "C*": 3}, "sunlight_absorbed_by_an_opaque_piece_percent": 46, "daylight_through_a_10_nm_film_percent": 34, "width_of_hyperbolic_range_eV": 0.0, "absorption_of_a_small_sphere_in_water_um2_per_um3": {"400 to 700 nm": 19, "700 to 1350 nm": 8.3}, "mean_interband_ε2_from_800_to_2500_nm": 18}, "structure": {"cell": {"a": 4.369, "c": 10.538}, "sites": [["La", "2a", 0, 0, 0], ["Pd", "2c", 0, 0.5, 0.25], ["Ag", "2d", 0, 0.5, 0.75], ["Ge", "4e", 0, 0, 0.3826]], "relaxed_in": "r²SCAN", "starting_structure": "a calculated one from the Alexandria database"}, "ground_state": {"method": "r²SCAN", "program": "dft", "energy_above_hull_meV_per_atom": 19, "magnetic_order": "none"}, "notes_on_the_results": {"notes": ["The free electrons' plasma energy is 5.19 eV (4.6 across c and 6.2 along c). The plasmon is given for light polarised along c, where the crystal conducts best. That polarisation's ε₁ first rises through zero at 2.96 eV, but with an ε₂ of 8.3 that is too damped to count as a plasmon. The lowest zero that is sharp, or has little loss, is the plasmon at 13.54 eV.", "Up to 8 eV, the mean ε₂ of the transitions between bands has a local peak of 25 at 0.8 eV. For light polarised along c, the ε₂ of the transitions between bands is already over 1 at 0.3 eV, the lowest energy that is looked at, so no onset is given. A clear window, in which it stays under 1 just above the plasmon, is looked for only where the plasmon lies under 5 eV.", "At 633 nm, by axis, ε is 2.8 + 12i across c and −3.8 + 15i along c. Depending on the polarisation, it reflects 42% across c and 55% along c, a contrast of 12 points by the unrounded values.", "The absorption of a small sphere of it in water has no strong, clear peak between 0.5 and 5 eV, but rises to 47 μm² per μm³ by 5 eV. The sphere's plasmon needs ε₁ near −3.5 and a small ε₂.", "From 1.44 eV to 2.95 eV, ε₁ is negative for one polarisation and positive for another, and that is the widest of several such stretches. But to count as hyperbolic it has to be larger in size than ε₂ in both, and no such range is 0.05 eV wide. Within that stretch it comes nearest at 2.35 eV, where ε is 4.5 + 13i across c and −4.0 + 12i along c."]}, "run_times": {"this_property": ["r²SCAN single point with independent-particle optics (5 atoms, 576 k-points, 86 bands, k·p interpolation between the k-points): 66 s on 4 vCPUs (AMD EPYC)."]}}